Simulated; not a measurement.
{"formula": "Sr3Y(BO3)3", "space_group": "R-3", "property": "orbital make-up of the electronic states", "method": {"name": "r²SCAN, with Löwdin's projections of the states", "program": "our DFT code", "known_error": "In our tests on 61 crystals, our DFT code and VASP agreed within 0.05 eV on a centre and 1 point on a share nine times in ten, but another choice of orbitals often changes a share by 10 to 60% of itself, and typically moves a centre by 0.1 eV, or by 0.3 for an early metal's d and 0.7 for a metal's p."}, "notes": ["Our DFT code projects the states on free atoms' orbitals, made orthogonal by Löwdin's method, and our own script averages over energy, so counts and shares are approximate.", "A shell's centre is the mean energy of the middle 80% of its filled states, over all its element's atoms, and its marks are the means around their 10% and 90% points. Its count includes its share of the bonds, so a formally empty shell has one too.", "What a shell has below the lowest energy that is counted, as in the 2s bands of N, O and F, is left out, so its count can be short.", "Energies are from the valence-band top, and states are counted down to −12 eV. A shell may have gaps between its marks, so its centre is a mean and needn't be a level. Weight in a distant band can pull a mark far out, and the centre too.", "The shares of the highest filled and the lowest empty state are means over any states that are degenerate with them. Those within 0.3 eV can differ, since a flatter band nearby can outweigh that state.", "The empty d shell of Sr is projected on for the shares, and not for the counts.", "The d shells of Sr and Y are wide enough to take in part of the neighbours' states, so their weight in the filled states can be too high.", "The remaining notes are on the crystal's structure and ground state.", "The gap in r²SCAN is typically 20 to 30% too narrow, by our tests."], "caution": "Some of these results are doubtful; see the notes after them.", "values": {"filled_shells": {"Y 4d": {"electrons_per_atom": 1.2, "centre_eV": -3.14, "lower_mark_eV": -5.6, "upper_mark_eV": -1.1}, "B 2p": {"electrons_per_atom": 1.0, "centre_eV": -4.01, "lower_mark_eV": -4.6, "upper_mark_eV": -3.1}, "O 2p": {"electrons_per_atom": 5.0, "centre_eV": -2.32, "lower_mark_eV": -4.9, "upper_mark_eV": -0.4}}, "shares_within_0.3_eV_of_the_valence_band_top_percent": {"O 2p": 94, "Sr 4d": 3, "Y 4d": 1, "the rest": 2}, "shares_within_0.3_eV_of_the_conduction_band_bottom_percent": {"Y 4d": 28, "O 2p": 4, "Sr 4d": 3, "the rest": 65}, "shares_of_the_highest_filled_state_percent": {"O 2p": 96, "Sr 4d": 2, "the rest": 2}, "shares_of_the_lowest_empty_state_percent": {"Y 4d": 21, "O 2p": 2, "Sr 4d": 1, "the rest": 75}}, "structure": {"cell": {"a": 12.378, "c": 9.388}, "sites": [["Sr", "18f", 0.042, 0.4642, 0.3137], ["Y", "3a", 0, 0, 0], ["Y", "3b", 0, 0, 0.5], ["B", "18f", 0.0557, 0.2013, 0.2381], ["O", "18f", 0.0081, 0.7416, 0.8059], ["O", "18f", 0.0475, 0.8803, 0.1439], ["O", "18f", 0.059, 0.1765, 0.3817]], "relaxed_in": "r²SCAN", "starting_structure": "a calculated one from the Materials Project"}, "ground_state": {"method": "r²SCAN", "program": "our DFT code", "energy_above_hull_meV_per_atom": 7, "magnetic_order": "none"}, "notes_on_the_results": {"notes": ["The rest of the states lies in shells that aren't named, such as most elements' outer s, or in no orbital, as between the atoms. At the conduction-band bottom it is so large that the named shells are a poor description. Most metals' empty p shells aren't projected on, so their neighbours' counts and shares take in part of that weight."]}, "run_times": {"this_property": ["Our DFT code, r²SCAN single point with density of states, 2 runs (32 atoms, 4×4×4 k-mesh, 8×8×8 k-mesh for the density of states): 61 to 82 s each on 16 vCPUs (Intel Xeon).", "Of these, the runs added for the analysis of the shells used 16 vCPU-minutes.", "Of these, the runs added for the analysis of the band edges used 22 vCPU-minutes."]}}